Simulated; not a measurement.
{"formula": "SrCu2Ga5", "space_group": "Immm", "property": "relaxed structure and formation energy", "method": {"name": "r²SCAN", "program": "dft", "known_error": "On alloys and other crystals with few anions or none in our tests, it missed measured formation enthalpies by 0.05 eV per atom and volumes by 1.5% on average. Its competing phases and elements may have used any of our builds. Put on one zero, their energies agreed within 0.13 meV per atom in nine of ten, but about one magnetic run in fifty ended in another state."}, "notes": ["A learned potential took the relaxation's first steps, and DFT finished it. No distortion of lower symmetry was looked for, except any that an order of spins or orbitals brings, so the crystal may be unstable against one.", "The hull is built from a list of measured and predicted phases of these elements, in the same method. Most of those were relaxed by a learned potential and then loosely by DFT, which in a few left the potential's cell as it was.", "In our tests the cohesive energies of 22 transition metals missed by 0.4 eV per atom on average, and a compound carries its elements' errors in proportion.", "The states at the Fermi level are averaged over about 0.1 eV.", "A label such as Ga1 counts that element's sites, in the structure's order.", "The formation energy is relative to fcc Sr (ferromagnetic in r²SCAN, unlike the real metal; the moments lower that metal by about 8 meV per Sr atom), fcc Cu and α-Ga.", "Our list of phases has no other structure of this formula, so none was compared."], "values": {"formation_energy_eV_per_atom": -0.3, "energy_above_hull_meV_per_atom": 43, "cohesive_energy_eV_per_atom": 3.27, "band_gap_eV": 0.0, "states_at_fermi_level_per_eV_per_atom": 0.27, "unenhanced_sommerfeld_coefficient_mJ_per_K2_per_mol_of_atoms": 0.65, "density_g_per_cm3": 6.58, "volume_Å3_per_atom": 17.76, "magnetic_order": "none", "dimensions_of_bonding": 3, "is_polar": false, "nearest_neighbours_Å": {"Cu–Ga": 2.38, "Sr–Cu": 3.27}, "neighbours": {"Sr": "4 Cu at 3.27 Å and 14 Ga (8 at 3.35, 2 at 3.55 and 4 at 3.70 Å)", "Cu": "7 Ga (1 at 2.38, 2 at 2.45 and 4 at 2.59 Å) and 2 Sr at 3.27 Å", "Ga1": "2 Cu at 2.38 Å (180° apart), 8 Ga at 2.85 Å and 2 Sr at 3.55 Å", "Ga2": "3 Cu (1 at 2.45 and 2 at 2.59 Å), 6 Ga at 2.69 to 2.98 Å and 3 Sr (2 at 3.35 and 1 at 3.70 Å)"}, "lowest_mixture_of_other_formulas": [{"formula": "SrGa4", "space_group": "I4/mmm", "share_of_atoms": 0.625, "formation_energy_eV_per_atom": -0.479, "structure_is_from": "the Materials Project"}, {"formula": "Cu9Ga4", "space_group": "P-43m", "share_of_atoms": 0.283, "formation_energy_eV_per_atom": -0.118, "structure_is_from": "the Materials Project"}, {"formula": "Cu10Ga7", "space_group": "C2/m", "share_of_atoms": 0.092, "formation_energy_eV_per_atom": -0.121, "structure_is_by_analogy": true}], "energy_above_that_mixture_meV_per_atom": 43}, "structure": {"cell": {"a": 4.059, "b": 7.093, "c": 9.868}, "sites": [["Sr", "2a", 0, 0, 0], ["Cu", "4j", 0.5, 0, 0.2592], ["Ga", "2d", 0.5, 0, 0.5], ["Ga", "8l", 0, 0.1895, 0.3491]], "relaxed_in": "r²SCAN", "before_relaxation": {"source": "a calculated one from the Open Quantum Materials Database", "space_group": "Immm", "cell": {"a": 4.076, "b": 7.199, "c": 9.923}, "sites": [["Sr", "2a", 0, 0, 0], ["Cu", "4j", 0.5, 0, 0.2557], ["Ga", "2d", 0.5, 0, 0.5], ["Ga", "8l", 0, 0.1899, 0.3496]]}}, "notes_on_the_results": {"notes": ["The relaxed crystal is itself among the listed phases, one from Alexandria.", "No moments survive from a start with parallel spins."]}, "run_times": {"relaxation_and_ground_state": ["The learned potential PET-MAD, first guess at the structure, which DFT may not use (8 atoms): 13 s on 4 vCPUs (Intel Xeon).", "r²SCAN single point, 4 runs (8 atoms): from 9 s (72 k-points, spin-polarised) to 22 s (288 k-points, light settings) on 4 vCPUs (Intel Xeon), summing to 66 s.", "r²SCAN relaxation, 2 runs (8 atoms): 7 s (288 k-points, 5 steps) and 14 s (640 k-points, 4 steps) on 16 vCPUs (AMD EPYC).", "r²SCAN single point with band energies (8 atoms, 320 k-points, bands at 244 k-points): 11 s on 16 vCPUs (AMD EPYC).", "Together these used 14 vCPU-minutes."]}}